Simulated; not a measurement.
{"formula": "MoO(PO4)", "space_group": "Cc", "property": "magnetic ground state among collinear orders", "method": {"name": "r²SCAN+U (U = 2.7 eV on Mo)", "program": "dft", "known_error": "On oxides and halides with a U in our tests, it told rightly whether a magnet has a net moment or is an antiferromagnet in 158 of 184, missed measured ordered moments by 0.3 μB on average, and gave an order to 10 of 11 that really have none. Its competing phases and elements may have used one too. Put on one zero, their energies agreed within 0.13 meV per atom in nine of ten, but about one magnetic run in fifty ended in another state."}, "notes": ["The moments are spins alone, and a site's is that within a sphere whose radius is about 0.4 of its atom's shortest bond. That holds only a third to three quarters of a 4d or 5d ion's spin.", "A label such as O3 counts that element's sites, in the structure's order.", "The gap in r²SCAN+U may be too narrow, but a U on Mo or W can also open a gap in a crystal that is really a metal.", "A U can give moments to a compound with one d electron that really has none, as it does the metal SrVO₃, and VO₂, whose ions really pair."], "caution": "Some of these results are doubtful; see the notes after them.", "values": {"magnetic_order": "antiferromagnetic", "kind_of_order_is_decided_in_this_method": true, "net_moment_μB_per_formula_unit": 0.0, "site_moments_μB": {"Mo": [0.43, -0.43], "O3": [0.08, -0.08]}, "list_of_orders": [{"order": "the ground state's order (spins opposed in none of the Mo–Mo pairs at 3.84 Å and all at 4.95 Å)", "energy_meV_per_magnetic_atom": -5.7}, {"order": "spins opposed in half of the Mo–Mo pairs at 3.84 Å and half at 4.95 Å", "energy_meV_per_magnetic_atom": -5.4}, {"order": "spins opposed in all of the Mo–Mo pairs at 3.84 Å and none at 4.95 Å", "energy_meV_per_magnetic_atom": -5.0}, {"order": "spins opposed in half of the Mo–Mo pairs at 3.84 Å and none at 4.95 Å", "energy_meV_per_magnetic_atom": -3.6}, {"order": "parallel spins", "energy_meV_per_magnetic_atom": 0}]}, "structure": {"cell": {"a": 7.456, "b": 7.125, "c": 7.38, "beta": 117.78}, "sites": [["Mo", "4a", 0, 0.2311, 0], ["P", "4a", 0.2071, 0.3667, 0.7092], ["O", "4a", 0.0513, 0.4933, 0.5417], ["O", "4a", 0.1019, 0.2342, 0.7935], ["O", "4a", 0.2131, 0.1681, 0.212], ["O", "4a", 0.3104, 0.2391, 0.6181], ["O", "4a", 0.3667, 0.4866, 0.8818]], "relaxed_in": "r²SCAN+U (U = 2.7 eV on Mo)", "starting_structure": "a calculated one from the Materials Project"}, "ground_state": {"method": "r²SCAN+U", "program": "dft", "energy_above_hull_meV_per_atom": 6}, "notes_on_the_results": {"notes": ["By their coarse meshes of k-points, the list's energies can be several meV off.", "The crystal lies 6 meV per atom above another structure of this formula, one from the Materials Project in space group P4/n.", "Spins are parallel out to 3.84 Å, and opposed in all of the Mo–Mo pairs at 4.95 Å and in all at 5.16 Å. The spins form alternating (010) layers, 3.6 Å apart.", "This is the lowest state found from ten collinear starts. The list's distances and energies, per Mo, are from rougher runs with fewer k-points, on the structure relaxed from parallel spins. With the full k-points, and relaxed only where that promised a gain, this state lies 5.7 meV per Mo below parallel spins. Relaxing this order promised next to no gain, so its structure is the one to which the parallel start relaxed. The list leaves out further states, from −3.1 up.", "The electrons with a U may settle in several states, and this is the lowest that a search found in this cell."]}}